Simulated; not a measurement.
{"material": "amorphous SiO₂/largely crystalline HfO₂ with an oxide layer of 75% Gd and 25% Th", "family": "dipole layers between amorphous silica and largely crystalline hafnia", "design": {"dopant": "Gd", "codopant": "Th", "share": 25}, "added_cations_1e14_per_cm2": {"Gd": 5.44, "Th": 1.81}, "method": "Learned potentials made this structure. NEP89 quenched the two films, and PET-MAD relaxed them, and then, with every mass set to 25 u, melted the middle of the stack at 5000 K, held it at 3200 K for 4.5 ps, cooled it to 1400 K in 9 ps and then to 100 K, and relaxed it. r²SCAN in VASP at 420 eV (PAW, Γ point, dipole correction) then relaxed it for up to 12 steps, towards 0.12 eV/Å. Atoms tagged 0 stayed where the potentials put them, and those tagged 2 moved as one body. A threshold shift is the vacuum step of a blank, which is the same stack with a layer of HfO₂, less this stack's. The learned potential is poor for open 4f shells, so it melted Y in place of Gd, and only the DFT relaxation tells the two apart. There Gd is trivalent, with its 4f electrons held in the core, so their levels are left out of the gap. Our DFT code has no PAW file of Eu, Gd or Yb with 4f in the core, so VASP calculated these cells. The undoped ones are our DFT code's.", "check_against_measurements": "This method missed its check: for six elements, differences between mean shifts were 0.32 V off, where 0.25 was allowed and predicting no change gives 0.44. That supports a large change's direction, and not its size. The other quantities are unchecked. Measured with Gd alone, in other stacks: about −0.35 V from a cap of unknown dose, though +0.11 V without the gate's silicon overlayer (Caraveo-Frescas et al., Applied Physics Letters, 2012). No measured shift was compared for Th.", "limits": "There is no silicon channel, gate metal or fixed charge, and the layer was put at the interface by hand. The potentials have no explicit long-range electrostatics. PET-MAD's energies favour large dipoles more than r²SCAN's do, so it probably exaggerates differences between layers. The slab's free faces can set its gap. The melt's height is fixed by an assumed volume for each oxide, which the added thickness mostly repeats.", "note": "This is one small glass. Its step scatters from glass to glass by 0.6 to 1.2 V, depending on the layer, so only the mean of many is a prediction. A state's shares are of its weight inside VASP's PAW spheres, and another division would give other shares.", "zero_of_the_shifts": "The blank only adds HfO₂ to HfO₂, which should shift nothing, yet its vacuum step lies 0.26 ± 0.05 V from that of the stack with no layer, for an unknown cause. So the zero of these shifts is unsure by about that much, and those from the blank were mostly more negative than the measured ones.", "threshold_shift_of_all_cells_V": {"mean": -0.355, "standard_error": 0.073, "cells": 128, "mean_from_the_stack_with_no_layer": -0.09}, "r2SCAN": {"vacuum_step_hafnia_less_silica_eV": -2.151, "slab_gap_eV": 3.466, "highest_filled_state_shares": {"O": 0.9, "Si": 0.0, "Hf": 0.03, "Gd": 0.03, "Th": 0.03}, "lowest_empty_state_shares": {"O": 0.23, "Si": 0.0, "Hf": 0.76, "Gd": 0.0, "Th": 0.0}, "threshold_shift_V": 1.061, "largest_force_left_eV_per_angstrom": 0.277, "dopants": {"Gd": {"effective_coordination_number": 5.11, "oxygen_bond_angstrom": 2.271, "share_of_its_oxygens_on_Si": 0.24, "share_of_its_oxygens_on_Hf": 0.67}, "Th": {"effective_coordination_number": 5.89, "oxygen_bond_angstrom": 2.333, "share_of_its_oxygens_on_Si": 0.54, "share_of_its_oxygens_on_Hf": 0.46}}, "Si_O_Si_bridges": 42, "oxygens_on_one_Si": 12, "O_O_bonds": 0}, "structure_from_the_learned_potentials": {"cell_angstrom": [10.5, 10.5, 30.0], "elements": "O O O Si O O Si Si O O O O O O Si O O Si Si O O O Si O O Si Si Si Si O O O Si Si O O O O O O O O O Si O Si O O O O O O Si Si Si O Si O Si O Si O O Si O Si Si O O O O O O O Hf Hf O O O Hf O O O Hf O Hf Hf O O O O Hf O Hf O O Hf O Hf O Hf O O Hf O Hf O O O O O O Hf O O O O Hf Hf Hf O O O O O Hf O Hf O O O Hf Hf Hf O O Hf O Hf O O O O O O Gd Gd O O Gd O Gd O O O Gd O O Th O O Gd O O Th", "tags": "010101000100110001111001111100000010100001110011001100111000000011110011212111122111122221111111211112222122122221112211222111121211211221221121111111111111111111111", "positions_angstrom": [[1.491, 1.993, 9.045], [2.348, 3.975, 10.63], [9.067, 2.102, 5.54], [6.077, 9.606, 11.0], [9.126, 8.83, 7.697], [3.143, 5.315, 12.809], [10.117, 4.784, 8.421], [3.852, 3.66, 6.708], [1.049, 8.034, 7.764], [4.847, 8.744, 10.402], [8.272, 7.332, 5.697], [5.706, 0.946, 8.266], [7.572, 2.229, 9.833], [0.253, 10.192, 9.131], [5.2, 6.271, 7.323], [8.322, 10.027, 5.502], [3.523, 3.583, 8.269], [0.742, 0.916, 10.06], [1.898, 4.708, 11.985], [0.915, 5.908, 11.522], [1.433, 8.237, 12.484], [2.605, 4.09, 5.796], [10.39, 8.672, 8.7], [1.613, 0.394, 11.314], [9.969, 3.399, 14.999], [8.882, 2.931, 10.561], [1.662, 7.713, 14.06], [0.82, 2.867, 14.287], [1.323, 4.971, 6.171], [8.034, 4.657, 5.893], [4.728, 7.453, 6.317], [4.507, 6.543, 8.77], [7.152, 0.854, 9.018], [3.943, 8.838, 6.613], [2.564, 7.526, 10.241], [4.949, 4.838, 6.619], [9.638, 4.307, 9.944], [9.481, 3.463, 7.717], [6.614, 1.457, 5.821], [8.233, 0.871, 7.799], [0.058, 4.29, 5.431], [7.183, 10.001, 9.865], [3.703, 1.695, 12.91], [3.888, 7.909, 9.424], [1.112, 4.947, 7.799], [1.286, 8.006, 6.151], [9.959, 1.718, 10.689], [3.913, 1.956, 10.267], [4.82, 10.1, 6.186], [6.773, 6.34, 7.584], [8.387, 3.236, 12.094], [10.43, 7.844, 10.115], [9.26, 3.594, 6.1], [5.319, 1.043, 6.676], [2.809, 2.872, 9.53], [5.537, 5.925, 13.543], [4.725, 1.925, 11.672], [9.29, 6.03, 7.782], [9.034, 8.709, 6.073], [0.013, 8.662, 5.423], [8.076, 6.075, 6.7], [2.578, 8.879, 5.763], [1.52, 6.485, 5.674], [8.101, 0.973, 6.176], [6.783, 8.685, 12.061], [3.999, 5.996, 13.998], [1.193, 7.419, 11.063], [5.762, 9.905, 14.942], [3.565, 8.89, 8.192], [4.25, 2.17, 6.28], [5.622, 0.544, 11.626], [1.167, 9.009, 14.875], [6.856, 5.381, 23.87], [0.479, 5.754, 18.936], [4.144, 5.618, 23.97], [1.25, 8.444, 19.612], [0.421, 8.826, 17.987], [3.075, 1.051, 18.961], [8.866, 5.146, 16.954], [4.26, 1.715, 24.01], [8.168, 0.266, 24.012], [7.26, 2.256, 17.951], [7.02, 3.832, 20.623], [7.793, 9.175, 19.574], [8.669, 1.067, 15.972], [6.925, 7.308, 23.184], [1.362, 3.574, 22.401], [5.222, 7.331, 24.403], [10.442, 3.498, 23.989], [3.036, 0.219, 15.805], [8.777, 7.489, 15.755], [4.574, 4.549, 17.097], [6.049, 7.448, 16.149], [2.168, 4.925, 19.331], [8.189, 1.431, 21.753], [4.651, 2.604, 16.691], [9.518, 9.088, 23.805], [0.694, 1.774, 17.674], [4.412, 7.1, 20.272], [6.98, 2.774, 14.494], [7.713, 2.095, 19.843], [7.984, 8.066, 24.577], [8.271, 6.191, 22.039], [9.134, 5.118, 23.564], [5.651, 1.965, 22.577], [4.45, 10.241, 19.51], [2.674, 2.124, 22.928], [4.854, 5.405, 22.155], [10.451, 7.458, 20.829], [2.29, 5.03, 23.407], [2.939, 0.007, 24.169], [8.443, 9.022, 22.095], [6.346, 3.886, 22.422], [8.164, 7.077, 19.307], [3.428, 9.682, 21.755], [1.749, 3.369, 20.424], [10.217, 6.778, 24.05], [4.133, 8.945, 23.639], [7.572, 6.728, 17.304], [2.742, 1.805, 16.995], [4.591, 3.665, 24.484], [5.452, 0.026, 24.13], [7.979, 3.305, 23.468], [9.49, 3.065, 19.478], [2.45, 6.617, 20.853], [9.429, 5.89, 20.244], [4.089, 5.709, 18.958], [9.345, 1.81, 23.347], [6.317, 5.204, 17.593], [0.166, 0.36, 23.957], [8.074, 5.773, 13.557], [6.84, 4.193, 13.139], [6.788, 0.125, 22.504], [0.361, 1.488, 19.607], [3.316, 8.49, 19.174], [2.837, 7.358, 23.865], [1.647, 0.228, 22.436], [8.671, 9.693, 14.118], [1.254, 6.836, 22.658], [5.759, 8.779, 22.236], [0.314, 1.808, 21.826], [0.022, 5.089, 21.927], [0.796, 8.804, 22.773], [5.174, 10.319, 17.717], [2.065, 2.679, 15.242], [9.653, 5.614, 14.957], [6.329, 1.198, 16.229], [2.681, 3.89, 17.762], [6.406, 0.292, 20.272], [8.652, 1.333, 13.788], [1.051, 3.741, 12.951], [9.214, 2.95, 17.107], [3.362, 7.588, 14.211], [9.1, 0.421, 19.457], [3.877, 5.364, 15.474], [4.41, 8.934, 16.21], [7.898, 9.061, 17.685], [0.392, 1.356, 13.774], [2.296, 0.193, 13.443], [5.842, 8.313, 19.652], [5.554, 3.279, 11.918], [9.667, 9.502, 16.21], [1.123, 10.253, 20.45], [1.064, 6.326, 14.459], [7.114, 8.041, 14.099]]}, "structure_after_r2SCAN": {"cell_angstrom": [10.5, 10.5, 30.0], "elements": "O O O Si O O Si Si O O O O O O Si O O Si Si O O O Si O O Si Si Si Si O O O Si Si O O O O O O O O O Si O Si O O O O O O Si Si Si O Si O Si O Si O O Si O Si Si O O O O O O O Hf Hf O O O Hf O O O Hf O Hf Hf O O O O Hf O Hf O O Hf O Hf O Hf O O Hf O Hf O O O O O O Hf O O O O Hf Hf Hf O O O O O Hf O Hf O O O Hf Hf Hf O O Hf O Hf O O O O O O Gd Gd O O Gd O Gd O O O Gd O O Th O O Gd O O Th", "tags": "010101000100110001111001111100000010100001110011001100111000000011110011212111122111122221111111211112222122122221112211222111121211211221221121111111111111111111111", "positions_angstrom": [[1.491, 1.993, 9.045], [2.295, 3.905, 10.613], [9.067, 2.102, 5.54], [6.112, 9.578, 10.954], [9.126, 8.83, 7.697], [3.062, 5.08, 12.813], [10.117, 4.784, 8.421], [3.852, 3.66, 6.708], [1.049, 8.034, 7.764], [4.846, 8.755, 10.386], [8.272, 7.332, 5.697], [5.706, 0.946, 8.266], [7.548, 2.24, 9.808], [0.271, 10.173, 9.147], [5.2, 6.271, 7.323], [8.322, 10.027, 5.502], [3.523, 3.583, 8.269], [0.735, 0.923, 10.048], [1.793, 4.616, 11.95], [0.908, 5.886, 11.493], [1.33, 8.241, 12.459], [2.605, 4.09, 5.796], [10.39, 8.672, 8.7], [1.617, 0.45, 11.309], [9.807, 3.311, 14.985], [8.866, 2.923, 10.538], [1.673, 7.676, 13.987], [0.512, 2.715, 14.129], [1.323, 4.971, 6.171], [8.034, 4.657, 5.893], [4.728, 7.453, 6.317], [4.507, 6.543, 8.77], [7.152, 0.854, 9.018], [3.943, 8.838, 6.613], [2.558, 7.54, 10.26], [4.949, 4.838, 6.619], [9.628, 4.304, 9.944], [9.481, 3.463, 7.717], [6.614, 1.457, 5.821], [8.233, 0.871, 7.799], [0.058, 4.29, 5.431], [7.217, 9.973, 9.82], [3.808, 1.587, 12.912], [3.877, 7.906, 9.423], [1.112, 4.947, 7.799], [1.286, 8.006, 6.151], [9.923, 1.698, 10.625], [3.908, 1.897, 10.245], [4.82, 10.1, 6.186], [6.773, 6.34, 7.584], [8.348, 3.176, 12.068], [10.403, 7.813, 10.093], [9.26, 3.594, 6.1], [5.319, 1.043, 6.676], [2.817, 2.837, 9.512], [5.471, 5.752, 13.47], [4.75, 1.875, 11.631], [9.29, 6.03, 7.782], [9.034, 8.709, 6.073], [0.013, 8.662, 5.423], [8.076, 6.075, 6.7], [2.578, 8.879, 5.763], [1.52, 6.485, 5.674], [8.101, 0.973, 6.176], [6.823, 8.648, 12.002], [3.932, 5.832, 13.925], [1.162, 7.405, 11.041], [5.671, 9.676, 14.738], [3.565, 8.89, 8.192], [4.25, 2.17, 6.28], [5.742, 0.55, 11.58], [1.394, 8.962, 14.924], [6.529, 5.156, 23.739], [0.158, 5.454, 18.838], [3.817, 5.393, 23.839], [1.043, 8.279, 19.595], [0.233, 8.573, 17.962], [3.008, 0.886, 18.744], [8.581, 4.978, 16.878], [3.933, 1.49, 23.879], [7.841, 0.041, 23.881], [6.942, 1.998, 17.836], [6.624, 3.551, 20.489], [7.53, 8.934, 19.501], [8.358, 0.871, 15.807], [6.598, 7.083, 23.053], [1.034, 3.349, 22.27], [4.895, 7.106, 24.272], [10.114, 3.273, 23.858], [3.189, 0.263, 15.729], [8.616, 7.342, 15.735], [4.344, 4.476, 17.085], [5.897, 7.263, 16.005], [1.876, 4.722, 19.213], [7.86, 1.206, 21.635], [4.408, 2.559, 16.665], [9.191, 8.863, 23.674], [0.458, 1.55, 17.598], [4.111, 6.926, 20.195], [6.805, 2.662, 14.408], [7.368, 1.856, 19.715], [7.657, 7.841, 24.446], [7.944, 5.966, 21.908], [8.807, 4.893, 23.433], [5.324, 1.74, 22.446], [4.271, 9.999, 19.278], [2.347, 1.899, 22.797], [4.527, 5.18, 22.024], [10.198, 7.226, 20.715], [1.962, 4.805, 23.276], [2.611, -0.218, 24.038], [8.116, 8.796, 21.964], [6.019, 3.661, 22.291], [7.924, 6.888, 19.232], [3.028, 9.328, 21.669], [1.482, 3.17, 20.31], [9.89, 6.553, 23.919], [3.806, 8.72, 23.508], [7.358, 6.571, 17.227], [2.532, 1.728, 16.914], [4.264, 3.44, 24.353], [5.125, -0.2, 23.999], [7.652, 3.08, 23.337], [9.136, 2.836, 19.388], [2.135, 6.422, 20.723], [9.156, 5.677, 20.132], [3.793, 5.516, 18.9], [9.018, 1.585, 23.216], [6.075, 5.086, 17.608], [-0.161, 0.135, 23.826], [8.042, 5.673, 13.505], [6.803, 4.092, 13.08], [6.461, -0.1, 22.373], [-0.012, 1.298, 19.504], [3.071, 8.291, 19.063], [2.51, 7.133, 23.734], [1.32, 0.003, 22.305], [8.666, 9.412, 14.069], [0.926, 6.61, 22.527], [5.431, 8.554, 22.106], [-0.019, 1.604, 21.703], [-0.311, 4.858, 21.812], [0.468, 8.579, 22.642], [5.073, 9.984, 17.573], [1.808, 2.31, 14.997], [9.62, 5.535, 14.958], [5.957, 1.068, 16.013], [2.362, 3.775, 17.587], [6.118, 0.056, 20.17], [8.338, 0.995, 13.587], [0.856, 3.68, 12.878], [8.885, 2.767, 16.98], [3.364, 7.431, 14.002], [8.796, 0.198, 19.36], [3.749, 5.31, 15.44], [4.206, 8.714, 15.977], [7.697, 8.837, 17.629], [0.044, 1.254, 13.556], [2.176, 0.295, 13.474], [5.597, 8.043, 19.561], [5.541, 3.257, 11.818], [9.458, 9.386, 16.194], [0.886, 10.133, 20.311], [1.018, 6.325, 14.412], [7.034, 7.818, 13.998]]}, "run_times": ["melt and quench of 2 cells with the learned potential PET-MAD, 64 runs (165 atoms): 2,091 to 6,829 s each on 4 vCPUs (AMD EPYC, Intel Xeon).", "r²SCAN relaxation in VASP, 128 runs (165 atoms): 1,042 to 4,880 s each on 16 vCPUs (AMD EPYC, Intel Xeon).", "HSE06 single point in VASP, 4 runs (165 atoms): 1,781 to 2,546 s each on 16 vCPUs (AMD EPYC)."]}